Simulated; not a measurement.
{"material": "amorphous SiO₂/largely crystalline HfO₂ with an oxide layer of 50% Sn and 50% Te", "family": "dipole layers between amorphous silica and largely crystalline hafnia", "design": {"dopant": "Sn", "codopant": "Te", "share": 50}, "added_cations_1e14_per_cm2": {"Sn": 3.63, "Te": 3.63}, "method": "Learned potentials made this structure. NEP89 quenched the two films, and PET-MAD relaxed them, and then, with every mass set to 25 u, melted the middle of the stack at 5000 K, held it at 3200 K for 4.5 ps, cooled it to 1400 K in 9 ps and then to 100 K, and relaxed it. r²SCAN at 500 eV (PAW, Γ point, dipole correction) then relaxed it for up to 12 steps, towards 0.12 eV/Å. Atoms tagged 0 stayed where the potentials put them, and those tagged 2 moved as one body. The undoped stacks' and crystalline oxides' values were calculated beforehand in the DFT code, with the same PAW files. A threshold shift is the vacuum step of a blank, which is the same stack with a layer of HfO₂, less this stack's.", "check_against_measurements": "This method missed its check: for six elements, differences between mean shifts were 0.32 V off, where 0.25 was allowed and predicting no change gives 0.44. That supports a large change's direction, and not its size. The other quantities are unchecked. No measured shift was compared for Sn. No measured shift was compared for Te.", "limits": "There is no silicon channel, gate metal or fixed charge, and the layer was put at the interface by hand. The potentials have no explicit long-range electrostatics. PET-MAD's energies favour large dipoles more than r²SCAN's do, so it probably exaggerates differences between layers. The slab's free faces can set its gap. The melt's height is fixed by an assumed volume for each oxide, which the added thickness mostly repeats.", "note": "This is one small glass. Its step scatters from glass to glass by 0.6 to 1.2 V, depending on the layer, so only the mean of many is a prediction. A state's shares are as the DFT code divides it among the atoms, and another division would give other shares.", "zero_of_the_shifts": "The blank only adds HfO₂ to HfO₂, which should shift nothing, yet its vacuum step lies 0.26 ± 0.05 V from that of the stack with no layer, for an unknown cause. So the zero of these shifts is unsure by about that much, and those from the blank were mostly more negative than the measured ones.", "threshold_shift_of_all_cells_V": {"mean": -0.39, "standard_error": 0.078, "cells": 126, "mean_from_the_stack_with_no_layer": -0.134}, "r2SCAN": {"vacuum_step_hafnia_less_silica_eV": -0.907, "slab_gap_eV": 3.207, "highest_filled_state_shares": {"O": 0.95, "Si": 0.0, "Hf": 0.05, "Sn": 0.0, "Te": 0.0}, "lowest_empty_state_shares": {"O": 0.54, "Si": 0.02, "Hf": 0.05, "Sn": 0.25, "Te": 0.14}, "threshold_shift_V": 0.173, "largest_force_left_eV_per_angstrom": 0.084, "dopants": {"Sn": {"effective_coordination_number": 5.21, "oxygen_bond_angstrom": 2.037, "share_of_its_oxygens_on_Si": 0.25, "share_of_its_oxygens_on_Hf": 0.5}, "Te": {"effective_coordination_number": 3.38, "oxygen_bond_angstrom": 1.926, "share_of_its_oxygens_on_Si": 0.57, "share_of_its_oxygens_on_Hf": 0.21}}, "Si_O_Si_bridges": 42, "oxygens_on_one_Si": 12, "O_O_bonds": 0}, "structure_from_the_learned_potentials": {"cell_angstrom": [10.5, 10.5, 30.0], "elements": "O O Si O O O O O O O Si O O O Si Si O O Si Si O O Si Si O O Si O Si Si O Si Si Si Si Si O Si Si O Si O Si O O O O O Si O O O O O O Si O O O O O O O Si O O Si O O O O O O Hf Hf Hf O O O Hf O O O O O Hf O O O Hf Hf Hf O O O Hf O O O O O Hf O O O O O O O Hf O O O O Hf O Hf O O Hf Hf O O O Hf O O O O O Hf O Hf Hf Hf Hf O Hf O O O Hf O Hf O O Sn Te O O O O O O O Te O O O O Te Sn O O Sn Te Sn O", "tags": "101000101101001011110110100000111000111111111010111100001000001000010111221122212111221111121222212112122121221211111212211122222221111211122221111111111111111111111111", "positions_angstrom": [[8.214, 8.554, 10.296], [10.096, 2.97, 6.264], [1.408, 9.9, 11.503], [10.276, 7.886, 8.387], [8.275, 9.634, 7.744], [0.673, 5.413, 7.506], [8.668, 5.178, 10.444], [6.567, 9.819, 5.599], [0.651, 5.944, 9.815], [3.832, 1.58, 11.14], [7.968, 6.648, 6.613], [7.858, 2.172, 14.93], [10.433, 0.871, 7.808], [6.603, 4.826, 8.605], [6.391, 7.742, 14.401], [10.237, 1.318, 6.254], [4.884, 5.359, 18.832], [7.766, 2.043, 12.381], [8.649, 1.562, 13.654], [1.902, 4.223, 11.795], [8.426, 7.992, 5.757], [1.252, 0.876, 12.193], [6.722, 3.305, 12.475], [3.906, 7.888, 8.163], [2.153, 2.193, 19.049], [9.047, 0.356, 5.63], [1.273, 0.52, 8.64], [5.052, 3.951, 6.783], [8.095, 9.594, 6.131], [8.754, 8.41, 8.696], [4.811, 7.87, 14.116], [4.161, 8.438, 11.222], [3.217, 2.492, 9.942], [2.573, 0.771, 6.1], [4.541, 2.48, 7.234], [5.128, 10.182, 6.264], [2.903, 9.33, 11.771], [10.107, 9.412, 13.707], [7.018, 7.978, 11.342], [3.93, 6.955, 11.885], [7.066, 5.133, 10.14], [6.581, 6.376, 15.356], [3.884, 2.05, 12.678], [2.909, 3.986, 10.519], [1.923, 5.553, 12.669], [2.347, 10.496, 7.535], [6.445, 3.905, 11.001], [4.578, 6.407, 8.014], [10.119, 4.629, 10.008], [7.344, 4.465, 13.397], [6.539, 6.561, 10.704], [0.404, 3.859, 11.219], [7.896, 7.128, 8.182], [5.435, 1.147, 6.946], [3.135, 2.264, 6.438], [9.962, 4.317, 7.226], [5.697, 8.959, 11.385], [4.354, 2.448, 8.841], [2.32, 7.533, 7.924], [6.473, 6.124, 6.256], [8.878, 5.3, 6.503], [1.109, 0.936, 5.419], [3.97, 8.451, 9.635], [0.96, 6.769, 8.4], [9.624, 3.639, 8.673], [4.681, 8.892, 7.149], [5.628, 5.337, 7.406], [1.854, 1.88, 9.322], [3.78, 10.468, 5.34], [10.133, 2.236, 13.733], [0.784, 10.151, 14.592], [1.068, 10.006, 9.908], [5.772, 5.629, 22.649], [7.027, 2.127, 24.231], [8.689, 3.971, 19.261], [6.034, 2.153, 20.535], [8.495, 5.631, 22.836], [5.773, 2.127, 22.649], [5.735, 0.378, 24.606], [3.368, 7.327, 19.077], [5.733, 7.384, 24.605], [2.372, 9.104, 18.965], [4.662, 2.126, 19.104], [8.071, 0.356, 17.259], [0.48, 3.879, 24.597], [9.611, 7.379, 23.124], [6.08, 3.896, 16.194], [9.903, 7.356, 20.983], [4.656, 3.91, 20.998], [3.319, 0.469, 19.221], [8.756, 0.355, 19.295], [7.029, 9.126, 24.231], [4.626, 0.289, 20.952], [3.247, 2.13, 22.845], [5.776, 9.124, 22.647], [9.61, 3.879, 23.123], [0.481, 0.378, 24.598], [7.19, 7.414, 20.782], [8.497, 9.128, 22.837], [1.917, 3.898, 20.84], [9.625, 5.499, 15.093], [4.359, 7.382, 23.135], [7.386, 8.937, 18.826], [8.177, 7.377, 24.654], [2.922, 3.879, 24.657], [4.655, 7.437, 20.698], [5.734, 3.881, 24.606], [7.198, 3.885, 20.747], [8.174, 3.879, 24.649], [1.772, 9.128, 24.23], [9.888, 3.888, 20.961], [0.48, 7.379, 24.598], [7.342, 2.282, 18.884], [3.591, 3.734, 17.162], [6.098, 5.621, 20.478], [2.304, 5.607, 18.977], [0.762, 2.147, 20.541], [0.523, 5.623, 22.641], [3.066, 0.786, 17.06], [1.773, 5.627, 24.229], [7.029, 5.629, 24.23], [1.926, 7.369, 20.721], [4.974, 9.549, 18.644], [3.859, 5.343, 14.696], [9.61, 0.38, 23.125], [3.245, 9.132, 22.845], [2.921, 0.38, 24.66], [3.246, 5.631, 22.843], [0.52, 2.127, 22.643], [8.176, 0.378, 24.652], [4.361, 0.38, 23.136], [9.906, 0.392, 21.023], [8.712, 7.328, 19.302], [0.872, 9.112, 20.537], [6.03, 9.129, 20.494], [4.362, 3.882, 23.134], [1.905, 0.38, 20.728], [3.369, 3.835, 19.36], [8.87, 7.38, 17.13], [0.522, 9.124, 22.643], [8.493, 2.128, 22.836], [1.774, 2.129, 24.229], [2.919, 7.379, 24.658], [0.851, 5.637, 20.539], [8.864, 10.444, 13.566], [8.555, 3.824, 17.032], [7.781, 4.716, 15.292], [10.265, 7.0, 16.004], [2.54, 3.079, 12.857], [7.19, 0.365, 20.602], [3.473, 0.917, 13.751], [7.285, 7.772, 12.985], [4.015, 7.165, 17.134], [5.281, 2.752, 13.044], [0.28, 8.993, 12.274], [3.169, 6.805, 13.686], [9.675, 8.108, 14.55], [5.654, 1.114, 16.584], [7.512, 5.669, 18.994], [9.943, 9.167, 19.097], [3.982, 2.083, 16.125], [6.399, 9.651, 17.179], [6.762, 8.986, 15.393], [10.025, 5.631, 19.013], [7.359, 2.209, 16.86], [1.386, 1.419, 14.057], [4.768, 5.438, 16.588], [9.85, 2.091, 19.057]]}, "structure_after_r2SCAN": {"cell_angstrom": [10.5, 10.5, 30.0], "elements": "O O Si O O O O O O O Si O O O Si Si O O Si Si O O Si Si O O Si O Si Si O Si Si Si Si Si O Si Si O Si O Si O O O O O Si O O O O O O Si O O O O O O O Si O O Si O O O O O O Hf Hf Hf O O O Hf O O O O O Hf O O O Hf Hf Hf O O O Hf O O O O O Hf O O O O O O O Hf O O O O Hf O Hf O O Hf Hf O O O Hf O O O O O Hf O Hf Hf Hf Hf O Hf O O O Hf O Hf O O Sn Te O O O O O O O Te O O O O Te Sn O O Sn Te Sn O", "tags": "101000101101001011110110100000111000111111111010111100001000001000010111221122212111221111121222212112122121221211111212211122222221111211122221111111111111111111111111", "positions_angstrom": [[8.26, 8.595, 10.274], [10.096, 2.97, 6.264], [1.492, 9.916, 11.47], [10.276, 7.886, 8.387], [8.275, 9.634, 7.744], [0.673, 5.413, 7.506], [8.624, 5.175, 10.444], [6.567, 9.819, 5.599], [0.616, 5.95, 9.81], [3.768, 1.614, 11.125], [7.968, 6.648, 6.613], [7.619, 1.74, 14.59], [10.433, 0.871, 7.808], [6.603, 4.826, 8.605], [6.457, 7.732, 14.234], [10.237, 1.318, 6.254], [5.046, 5.321, 18.497], [7.652, 2.027, 12.074], [8.514, 1.425, 13.308], [1.879, 4.283, 11.732], [8.426, 7.992, 5.757], [1.212, 0.877, 12.148], [6.666, 3.3, 12.4], [3.906, 7.888, 8.163], [2.34, 2.08, 18.71], [9.047, 0.356, 5.63], [1.273, 0.52, 8.64], [5.052, 3.951, 6.783], [8.095, 9.594, 6.131], [8.754, 8.41, 8.696], [4.881, 7.894, 13.981], [4.215, 8.5, 11.183], [3.187, 2.519, 9.909], [2.573, 0.771, 6.1], [4.541, 2.48, 7.234], [5.128, 10.182, 6.264], [3.008, 9.43, 11.758], [10.082, 9.397, 13.494], [7.043, 8.016, 11.255], [3.96, 7.004, 11.793], [7.027, 5.18, 10.127], [6.664, 6.387, 15.199], [3.806, 2.109, 12.653], [2.876, 4.023, 10.453], [1.937, 5.637, 12.564], [2.347, 10.496, 7.535], [6.304, 4.041, 11.015], [4.578, 6.407, 8.014], [10.079, 4.641, 10.004], [7.446, 4.343, 13.34], [6.515, 6.649, 10.57], [0.372, 3.883, 11.213], [7.896, 7.128, 8.182], [5.435, 1.147, 6.946], [3.135, 2.264, 6.438], [9.962, 4.317, 7.226], [5.748, 9.02, 11.343], [4.354, 2.448, 8.841], [2.32, 7.533, 7.924], [6.473, 6.124, 6.256], [8.878, 5.3, 6.503], [1.109, 0.936, 5.419], [3.989, 8.509, 9.605], [0.96, 6.769, 8.4], [9.624, 3.639, 8.673], [4.681, 8.892, 7.149], [5.628, 5.337, 7.406], [1.829, 1.902, 9.29], [3.78, 10.468, 5.34], [9.942, 2.197, 13.539], [0.582, 10.232, 14.505], [1.124, 9.991, 9.886], [6.001, 5.524, 22.298], [7.255, 2.022, 23.88], [8.892, 3.855, 18.932], [6.238, 2.056, 20.182], [8.724, 5.526, 22.485], [6.001, 2.023, 22.298], [5.963, 0.273, 24.254], [3.551, 7.22, 18.762], [5.962, 7.279, 24.254], [2.551, 8.999, 18.625], [4.841, 2.027, 18.776], [8.299, 0.264, 16.949], [0.709, 3.775, 24.246], [9.84, 7.275, 22.773], [6.3, 3.887, 16.028], [10.125, 7.25, 20.632], [4.875, 3.82, 20.64], [3.51, 0.351, 18.892], [8.977, 0.237, 18.953], [7.258, 9.021, 23.88], [4.84, 0.18, 20.605], [3.476, 2.025, 22.494], [6.004, 9.02, 22.296], [9.838, 3.774, 22.772], [0.709, 0.274, 24.247], [7.405, 7.291, 20.448], [8.725, 9.024, 22.486], [2.123, 3.784, 20.512], [9.795, 5.51, 14.799], [4.588, 7.277, 22.784], [7.585, 8.826, 18.513], [8.405, 7.273, 24.303], [3.15, 3.775, 24.306], [4.864, 7.33, 20.38], [5.962, 3.777, 24.255], [7.418, 3.782, 20.421], [8.403, 3.775, 24.298], [2.0, 9.023, 23.879], [10.101, 3.781, 20.606], [0.708, 7.274, 24.247], [7.523, 2.228, 18.526], [3.715, 3.638, 16.847], [6.301, 5.512, 20.138], [2.476, 5.493, 18.65], [0.964, 2.034, 20.193], [0.752, 5.519, 22.29], [3.226, 0.678, 16.731], [2.002, 5.522, 23.878], [7.257, 5.525, 23.879], [2.14, 7.26, 20.381], [5.15, 9.381, 18.336], [4.048, 5.29, 14.386], [9.839, 0.275, 22.774], [3.473, 9.027, 22.494], [3.149, 0.275, 24.309], [3.474, 5.526, 22.492], [0.748, 2.022, 22.292], [8.405, 0.273, 24.301], [4.59, 0.275, 22.785], [10.129, 0.275, 20.666], [8.901, 7.206, 18.982], [1.078, 9.001, 20.183], [6.23, 9.018, 20.175], [4.59, 3.777, 22.782], [2.12, 0.27, 20.393], [3.544, 3.726, 19.032], [8.991, 7.214, 16.823], [0.75, 9.02, 22.292], [8.722, 2.024, 22.485], [2.002, 2.024, 23.878], [3.148, 7.275, 24.307], [1.05, 5.526, 20.19], [8.848, 10.344, 13.055], [8.833, 3.658, 16.625], [7.944, 4.807, 15.166], [10.409, 7.017, 15.694], [2.476, 3.137, 12.802], [7.392, 0.269, 20.228], [3.374, 1.002, 13.752], [7.352, 7.709, 12.844], [4.028, 7.034, 16.776], [5.229, 2.774, 13.003], [0.449, 8.903, 12.208], [3.253, 6.804, 13.589], [9.624, 8.121, 14.364], [5.825, 1.0, 16.477], [7.697, 5.54, 18.633], [10.146, 9.04, 18.734], [4.213, 1.951, 15.865], [6.599, 9.6, 16.926], [6.906, 9.001, 15.129], [10.211, 5.52, 18.665], [7.552, 2.108, 16.515], [1.184, 1.489, 13.984], [4.871, 5.33, 16.307], [10.044, 1.981, 18.711]]}, "run_times": ["melt and quench of 2 cells with the learned potential PET-MAD, 64 runs (168 atoms): 2,907 to 5,144 s each on 4 vCPUs (AMD EPYC).", "r²SCAN relaxation, 128 runs (168 atoms): 144 to 926 s each on 16 vCPUs (AMD EPYC, Intel Xeon).", "HSE06 single point, 4 runs (168 atoms): 432 to 620 s each on 16 vCPUs (AMD EPYC)."]}